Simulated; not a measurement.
{"series": "Responses to fields and strains: Fluorite oxides with 2 La on cation sites and 1 W on cation sites, in a cell of 32 formula units, stress-free", "what_changes": "the host", "about": "These values are gathered from the members' own records, and the series may have further members that aren't given here. A pair of members is compared in the methods that have both. The methods disagree on it if two put it in opposite orders, each by more than any stated margin, and it's otherwise too close to tell if one is within that margin. Signs are counted likewise. A percentage is null where the mean size is within the margin. Agreement between methods doesn't show that they're right.", "quantities": [{"quantity": "the polar phase's mean static permittivity", "methods_and_checks": ["DFT, for one domain at 0 K, from structures that the learned potential PET-MAD proposed. Each functional has its own relaxations. Against measurements, the static permittivity of stress-free cells in r²SCAN+rVV10 had errors of −31 to +145% (8 values) in HfO2 and its alloys and −11 to +27% (6 values) in ZrO2 and its alloys."], "members": [{"member": "Hf0.5Zr0.5O2", "r²SCAN+rVV10": 25.2, "r²SCAN": 26.7, "PBEsol": 26.7, "LDA": 24.9, "HSE06": 26.1}, {"member": "HfO2", "r²SCAN+rVV10": 23.1, "r²SCAN": 24.2, "PBEsol": 24.6, "LDA": 23.1, "HSE06": 23.5}, {"member": "ZrO2", "r²SCAN+rVV10": 27.4, "r²SCAN": 28.4, "PBEsol": 28.8, "LDA": 26.6, "HSE06": 27.6}], "agreement": {"margin": 0.3, "all methods": {"on_each_member's_sign": {"agree": 3, "disagree": 0}, "on_each_pair's_order": {"agree": 3, "disagree": 0}}, "r²SCAN against r²SCAN+rVV10": {"on_each_member's_sign": {"agree": 3, "disagree": 0}, "on_each_pair's_order": {"agree": 3, "disagree": 0}, "mean_difference": 1.2, "mean_absolute_difference_as_percent_of_the_mean_size": 4.8, "mean_absolute_difference_in_changes_between_members_as_percent_of_their_mean_size": 11.6}, "PBEsol against r²SCAN+rVV10": {"on_each_member's_sign": {"agree": 3, "disagree": 0}, "on_each_pair's_order": {"agree": 3, "disagree": 0}, "mean_difference": 1.47, "mean_absolute_difference_as_percent_of_the_mean_size": 5.8, "mean_absolute_difference_in_changes_between_members_as_percent_of_their_mean_size": 2.3}, "LDA against r²SCAN+rVV10": {"on_each_member's_sign": {"agree": 3, "disagree": 0}, "on_each_pair's_order": {"agree": 3, "disagree": 0}, "mean_difference": -0.367, "mean_absolute_difference_as_percent_of_the_mean_size": 1.5, "mean_absolute_difference_in_changes_between_members_as_percent_of_their_mean_size": 18.6}, "HSE06 against r²SCAN+rVV10": {"on_each_member's_sign": {"agree": 3, "disagree": 0}, "on_each_pair's_order": {"agree": 3, "disagree": 0}, "mean_difference": 0.5, "mean_absolute_difference_as_percent_of_the_mean_size": 2.0, "mean_absolute_difference_in_changes_between_members_as_percent_of_their_mean_size": 16.3}}}, {"quantity": "the polar phase's e33, in C/m²", "methods_and_checks": ["DFT, for one domain at 0 K, from structures that the learned potential PET-MAD proposed. Each functional has its own relaxations. Signs are for an axis along the polarisation, as counted from the fluorite structure. This quantity wasn't checked against measurements in HfO2 or ZrO2."], "members": [{"member": "Hf0.5Zr0.5O2", "r²SCAN+rVV10": -1.75, "r²SCAN": -1.76, "PBEsol": -1.62, "LDA": -1.79, "HSE06": -1.88}, {"member": "HfO2", "r²SCAN+rVV10": -1.61, "r²SCAN": -1.55, "PBEsol": -1.52, "LDA": -1.64, "HSE06": -1.61}, {"member": "ZrO2", "r²SCAN+rVV10": -1.99, "r²SCAN": -1.68, "PBEsol": -1.8, "LDA": -2.0, "HSE06": -1.53}], "agreement": {"margin": 0.015, "all methods": {"on_each_member's_sign": {"agree": 3, "disagree": 0}, "on_each_pair's_order": {"agree": 1, "disagree": 2}}, "r²SCAN against r²SCAN+rVV10": {"on_each_member's_sign": {"agree": 3, "disagree": 0}, "on_each_pair's_order": {"agree": 2, "disagree": 1}, "mean_difference": 0.12, "mean_absolute_difference_as_percent_of_the_mean_size": 7.1, "mean_absolute_difference_in_changes_between_members_as_percent_of_their_mean_size": 84.2}, "PBEsol against r²SCAN+rVV10": {"on_each_member's_sign": {"agree": 3, "disagree": 0}, "on_each_pair's_order": {"agree": 3, "disagree": 0}, "mean_difference": 0.137, "mean_absolute_difference_as_percent_of_the_mean_size": 7.7, "mean_absolute_difference_in_changes_between_members_as_percent_of_their_mean_size": 26.3}, "LDA against r²SCAN+rVV10": {"on_each_member's_sign": {"agree": 3, "disagree": 0}, "on_each_pair's_order": {"agree": 3, "disagree": 0}, "mean_difference": -0.0267, "mean_absolute_difference_as_percent_of_the_mean_size": 1.5, "mean_absolute_difference_in_changes_between_members_as_percent_of_their_mean_size": 7.9}, "HSE06 against r²SCAN+rVV10": {"on_each_member's_sign": {"agree": 3, "disagree": 0}, "on_each_pair's_order": {"agree": 1, "disagree": 2}, "mean_difference": 0.11, "mean_absolute_difference_as_percent_of_the_mean_size": 11.0, "mean_absolute_difference_in_changes_between_members_as_percent_of_their_mean_size": 155.3}}}, {"quantity": "the polar phase's d33 with its plane clamped, in pm/V", "methods_and_checks": ["DFT, for one domain at 0 K, from structures that the learned potential PET-MAD proposed. Each functional has its own relaxations. Signs are for an axis along the polarisation, as counted from the fluorite structure. This quantity wasn't checked against measurements in HfO2 or ZrO2."], "members": [{"member": "Hf0.5Zr0.5O2", "r²SCAN+rVV10": -4.9, "r²SCAN": -4.95, "PBEsol": -4.66, "LDA": -5.0, "HSE06": -5.36}, {"member": "HfO2", "r²SCAN+rVV10": -4.33, "r²SCAN": -4.14, "PBEsol": -4.23, "LDA": -4.44, "HSE06": -4.26}, {"member": "ZrO2", "r²SCAN+rVV10": -5.77, "r²SCAN": -4.78, "PBEsol": -5.31, "LDA": -5.78, "HSE06": -4.17}], "agreement": {"margin": 0.05, "all methods": {"on_each_member's_sign": {"agree": 3, "disagree": 0}, "on_each_pair's_order": {"agree": 1, "disagree": 2}}, "r²SCAN against r²SCAN+rVV10": {"on_each_member's_sign": {"agree": 3, "disagree": 0}, "on_each_pair's_order": {"agree": 2, "disagree": 1}, "mean_difference": 0.377, "mean_absolute_difference_as_percent_of_the_mean_size": 8.2, "mean_absolute_difference_in_changes_between_members_as_percent_of_their_mean_size": 72.2}, "PBEsol against r²SCAN+rVV10": {"on_each_member's_sign": {"agree": 3, "disagree": 0}, "on_each_pair's_order": {"agree": 3, "disagree": 0}, "mean_difference": 0.267, "mean_absolute_difference_as_percent_of_the_mean_size": 5.3, "mean_absolute_difference_in_changes_between_members_as_percent_of_their_mean_size": 25.0}, "LDA against r²SCAN+rVV10": {"on_each_member's_sign": {"agree": 3, "disagree": 0}, "on_each_pair's_order": {"agree": 3, "disagree": 0}, "mean_difference": -0.0733, "mean_absolute_difference_as_percent_of_the_mean_size": 1.5, "mean_absolute_difference_in_changes_between_members_as_percent_of_their_mean_size": 6.9}, "HSE06 against r²SCAN+rVV10": {"on_each_member's_sign": {"agree": 3, "disagree": 0}, "on_each_pair's_order": {"agree": 1, "disagree": 2}, "mean_difference": 0.403, "mean_absolute_difference_as_percent_of_the_mean_size": 14.2, "mean_absolute_difference_in_changes_between_members_as_percent_of_their_mean_size": 143.1}}}, {"quantity": "the tetragonal phase's mean static permittivity", "methods_and_checks": ["DFT, for one domain at 0 K, from structures that the learned potential PET-MAD proposed. Each functional has its own relaxations. Against measurements, the static permittivity of stress-free cells in r²SCAN+rVV10 had errors of −31 to +145% (8 values) in HfO2 and its alloys and −11 to +27% (6 values) in ZrO2 and its alloys."], "members": [{"member": "Hf0.5Zr0.5O2", "note": "In PBEsol and HSE06 the tetragonal cell has distorted with the cell's own period, and only 72 to 76% of the Hf and Zr that could have eight bonds keep them. That can halve its permittivity. The other methods are in a less distorted form.", "r²SCAN+rVV10": 40.0, "r²SCAN": 44.2, "PBEsol": 40.4, "LDA": 39.6, "HSE06": 40.5}, {"member": "HfO2", "note": "In every method the tetragonal cell has distorted with the cell's own period, and only 38 to 59% of the Hf and Zr that could have eight bonds keep them. That can halve its permittivity.", "r²SCAN+rVV10": 47.1, "r²SCAN": 44.1, "PBEsol": 45.0, "LDA": 29.7, "HSE06": 44.3}, {"member": "ZrO2", "r²SCAN+rVV10": 42.2, "r²SCAN": 46.1, "PBEsol": 45.7, "LDA": 38.8, "HSE06": 44.4}], "agreement": {"margin": 0.4, "all methods": {"on_each_member's_sign": {"agree": 3, "disagree": 0}, "on_each_pair's_order": {"agree": 0, "disagree": 3}}, "r²SCAN against r²SCAN+rVV10": {"on_each_member's_sign": {"agree": 3, "disagree": 0}, "on_each_pair's_order": {"agree": 1, "disagree": 1, "too_close_to_tell": 1}, "mean_difference": 1.7, "mean_absolute_difference_as_percent_of_the_mean_size": 8.6, "mean_absolute_difference_in_changes_between_members_as_percent_of_their_mean_size": 101.4}, "PBEsol against r²SCAN+rVV10": {"on_each_member's_sign": {"agree": 3, "disagree": 0}, "on_each_pair's_order": {"agree": 2, "disagree": 1}, "mean_difference": 0.6, "mean_absolute_difference_as_percent_of_the_mean_size": 4.6, "mean_absolute_difference_in_changes_between_members_as_percent_of_their_mean_size": 78.9}, "LDA against r²SCAN+rVV10": {"on_each_member's_sign": {"agree": 3, "disagree": 0}, "on_each_pair's_order": {"agree": 0, "disagree": 3}, "mean_difference": -7.07, "mean_absolute_difference_as_percent_of_the_mean_size": 16.4, "mean_absolute_difference_in_changes_between_members_as_percent_of_their_mean_size": 239.4}, "HSE06 against r²SCAN+rVV10": {"on_each_member's_sign": {"agree": 3, "disagree": 0}, "on_each_pair's_order": {"agree": 2, "disagree": 0, "too_close_to_tell": 1}, "mean_difference": -0.0333, "mean_absolute_difference_as_percent_of_the_mean_size": 4.3, "mean_absolute_difference_in_changes_between_members_as_percent_of_their_mean_size": 70.4}}}, {"quantity": "the monoclinic phase's mean static permittivity", "methods_and_checks": ["DFT, for one domain at 0 K, from structures that the learned potential PET-MAD proposed. Each functional has its own relaxations. Against measurements, the static permittivity of stress-free cells in r²SCAN+rVV10 had errors of −31 to +145% (8 values) in HfO2 and its alloys and −11 to +27% (6 values) in ZrO2 and its alloys."], "members": [{"member": "Hf0.5Zr0.5O2", "r²SCAN+rVV10": 20.2, "r²SCAN": 21.1, "PBEsol": 21.1, "LDA": 19.9, "HSE06": 20.6}, {"member": "HfO2", "r²SCAN+rVV10": 18.8, "r²SCAN": 19.6, "PBEsol": 19.8, "LDA": 18.8, "HSE06": 19.0}, {"member": "ZrO2", "r²SCAN+rVV10": 21.3, "r²SCAN": 22.2, "PBEsol": 22.2, "LDA": 20.8, "HSE06": 21.6}], "agreement": {"margin": 0.2, "all methods": {"on_each_member's_sign": {"agree": 3, "disagree": 0}, "on_each_pair's_order": {"agree": 3, "disagree": 0}}, "r²SCAN against r²SCAN+rVV10": {"on_each_member's_sign": {"agree": 3, "disagree": 0}, "on_each_pair's_order": {"agree": 3, "disagree": 0}, "mean_difference": 0.867, "mean_absolute_difference_as_percent_of_the_mean_size": 4.3, "mean_absolute_difference_in_changes_between_members_as_percent_of_their_mean_size": 4.0}, "PBEsol against r²SCAN+rVV10": {"on_each_member's_sign": {"agree": 3, "disagree": 0}, "on_each_pair's_order": {"agree": 3, "disagree": 0}, "mean_difference": 0.933, "mean_absolute_difference_as_percent_of_the_mean_size": 4.6, "mean_absolute_difference_in_changes_between_members_as_percent_of_their_mean_size": 4.0}, "LDA against r²SCAN+rVV10": {"on_each_member's_sign": {"agree": 3, "disagree": 0}, "on_each_pair's_order": {"agree": 3, "disagree": 0}, "mean_difference": -0.267, "mean_absolute_difference_as_percent_of_the_mean_size": 1.3, "mean_absolute_difference_in_changes_between_members_as_percent_of_their_mean_size": 20.0}, "HSE06 against r²SCAN+rVV10": {"on_each_member's_sign": {"agree": 3, "disagree": 0}, "on_each_pair's_order": {"agree": 3, "disagree": 0}, "mean_difference": 0.3, "mean_absolute_difference_as_percent_of_the_mean_size": 1.5, "mean_absolute_difference_in_changes_between_members_as_percent_of_their_mean_size": 8.0}}}]}